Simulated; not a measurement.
{"material": "amorphous Hf₆₇Ti₂₃Nb₁₀ oxide", "nominal_atomic_percent": {"Hf": 21.97, "Nb": 3.28, "O": 67.21, "Ti": 7.54}, "how_its_cells_were_made": "The learned potential PET-MAD-S 1.6 cooled 6 melts of about 99 atoms (starting temperature 3900 to 4500 K) at 85 to 270 K/ps, with its pressure corrected to DFT's, to 45% of their starting temperature, and then to 300 K in a few ps. VASP, in r²SCAN+rVV10 without spin, then relaxed each glass's atoms and volume at 0 K. Springs kept the hot anions from pairing. So fast a quench leaves more disorder than a real glass has, and the composition may really crystallise or unmix.", "cell": "Number 3 of 6. One cell's values scatter about the glass's.", "atoms_in_the_cell": {"Hf": 21, "Nb": 4, "O": 66, "Ti": 7}, "structure": {"method": "A learned potential's quench, last relaxed in r²SCAN+rVV10 by our DFT code.", "cubic_cell_side_angstrom": 10.581, "positions_angstrom": {"Hf": [[1.29, 1.88, 6.84], [5.7, 3.31, 9.4], [7.68, 7.7, 1.7], [3.49, 4.63, 6.26], [0.28, 4.93, 8.1], [4.96, 1.22, 6.56], [1.13, 2.75, 3.47], [8.52, 9.11, 4.47], [3.39, 2.99, 1.24], [6.56, 6.77, 9.46], [9.51, 5.06, 1.0], [4.36, 8.57, 1.57], [3.57, 5.7, 9.58], [8.81, 1.16, 6.43], [3.94, 8.28, 7.12], [6.94, 10.41, 8.81], [1.51, 7.99, 10.35], [9.72, 10.48, 0.94], [5.96, 6.82, 4.41], [3.38, 0.26, 9.15], [3.06, 5.55, 3.15]], "Nb": [[8.55, 2.42, 3.59], [6.47, 0.79, 1.08], [8.46, 7.56, 7.2], [1.07, 7.4, 5.66]], "O": [[0.07, 0.28, 6.52], [6.95, 3.27, 3.17], [5.39, 10.58, 10.19], [8.34, 9.52, 6.46], [6.85, 1.0, 7.11], [2.76, 6.59, 6.58], [9.54, 6.37, 8.2], [9.98, 2.8, 7.62], [2.75, 1.31, 0.25], [2.98, 9.67, 2.94], [3.45, 3.8, 10.04], [4.63, 7.29, 8.79], [2.54, 8.96, 5.65], [4.35, 7.26, 3.02], [4.63, 4.74, 7.96], [2.86, 1.67, 2.72], [1.87, 1.4, 4.92], [4.47, 4.47, 2.18], [4.65, 0.25, 4.86], [8.23, 6.52, 0.13], [7.79, 10.01, 0.3], [9.25, 6.51, 2.6], [5.38, 7.93, 5.91], [0.31, 5.82, 6.09], [10.08, 4.2, 9.83], [8.19, 7.27, 5.37], [5.46, 10.32, 2.14], [6.89, 8.44, 3.46], [3.17, 6.96, 0.63], [2.28, 4.12, 4.54], [7.81, 4.0, 0.7], [6.83, 5.21, 5.2], [8.19, 1.19, 2.03], [7.08, 6.29, 7.59], [0.49, 0.94, 2.23], [9.88, 1.67, 10.57], [6.74, 6.0, 2.49], [7.19, 1.76, 9.81], [10.18, 2.42, 4.83], [1.32, 0.88, 8.68], [0.09, 8.29, 7.06], [4.34, 5.55, 4.72], [5.46, 2.52, 0.88], [9.14, 9.02, 2.35], [10.48, 8.49, 4.41], [8.43, 0.57, 4.46], [1.65, 6.15, 9.11], [2.21, 9.05, 8.5], [7.86, 2.83, 5.53], [1.87, 4.12, 2.0], [7.29, 3.68, 8.22], [2.99, 9.48, 0.29], [0.88, 9.12, 1.49], [10.43, 9.3, 9.84], [4.6, 1.89, 8.57], [1.51, 6.84, 3.64], [7.5, 8.48, 8.71], [9.8, 3.54, 2.58], [8.97, 0.57, 8.46], [5.99, 7.93, 0.59], [0.41, 6.67, 0.9], [3.02, 0.79, 6.98], [1.9, 3.79, 7.29], [5.04, 3.15, 5.99], [5.63, 5.19, 10.39], [4.94, 9.95, 7.83]], "Ti": [[6.36, 4.38, 1.79], [2.95, 10.47, 4.63], [0.13, 7.66, 2.59], [6.75, 3.99, 6.4], [2.14, 0.22, 1.68], [0.38, 9.93, 8.16], [8.99, 2.47, 9.33]]}}, "density": {"method": "The volume that VASP's r²SCAN+rVV10 gave after the learned potential's quench.", "known_error": "It was 4% from the measured density (root mean square) in 45 oxide glasses and dense films.", "g_per_cm3": 7.73}, "thermal_conductivity": {"method": "Calculated by the harmonic theory of Allen and Feldman, in r²SCAN+rVV10 without spin, by our plane-wave PAW DFT code. That relaxed the cell's atoms again at its volume, to 0.003 eV/Å, and found its force constants by perturbation theory, at 500 eV and Γ. They were interpolated to 4×4×4 wavevectors, with the long-ranged forces of the Born charges. A mode's diffusivity sums its couplings to the others by the heat flux, and we gave that sum's delta function a Gaussian's standard deviation of 1.2 meV, which is four spacings of the lower half of the modes. The modes have Bose–Einstein statistics, and the structure is frozen at every temperature. Anharmonicity, the long free paths of sound waves, any electrons' heat and a film's interfaces are left out.", "known_error": "It usually reads low, and it failed its check on films. For about 55 bulk oxide glasses at room temperature, it gave a median 0.8 of the measured value, and 0.65 to 1.1 for eight in ten. About a quarter of those were measured as diffusivities, which we multiplied by our own heat capacities. For 19 oxide and nitride films the median was 0.8 too, but that range was 0.5 to 1.6, and it predicted the changes between one laboratory's films no better than assuming none. In–Zn and In–Ga–Zn oxides read 0.45 to 0.75, and no oxide of Hf or Zr could be checked. Other temperatures are nearly unchecked, and the cold values can be much lower still, as Si₃N₄'s was at 100 K.", "cautions": ["Some of these results are doubtful; see the notes after them."], "at_300_k_w_per_m_k": 0.844, "along_x_y_and_z_at_300_k_w_per_m_k": [0.811, 0.833, 0.887], "by_temperature_w_per_m_k": {"100 K": 0.388, "150 K": 0.55, "200 K": 0.679, "250 K": 0.774, "300 K": 0.844, "400 K": 0.931, "500 K": 0.98, "600 K": 1.01}, "notes_on_the_results": {"cautions": ["In this cell, some interpolated modes away from Γ are imaginary, and are left out."]}}, "dielectric_response": {"method": "Perturbation theory in r²SCAN+rVV10 by our DFT code, on a shifted 2×2×2 mesh, with the ions' part from the harmonic modes at Γ. One soft mode can dominate that part in a cell.", "known_error": "These weren't themselves checked against measurements. In 356 oxide cells both constants were a median 2% above those of a method in VASP, whose static constant erred by about 25% against measured oxides. That one was 1.6 to 1.8 times too high for five of nine films with much La or Zr, and only 0.4 to 0.6 of the four highest measured constants, those of Nb₂O₅, SrTa₂O₆, LaLuO₃ and a bismuth borate.", "electronic_dielectric_constant": 4.72, "static_dielectric_constant": 27.5, "mean_born_charges_e": {"Hf": 5.22, "Nb": 5.89, "O": -2.52, "Ti": 4.76}}, "notes_on_the_results": {"remarks": ["1 of the 6 melts showed Bragg peaks at first, and ended amorphous only when cooled again, faster."]}, "run_times": ["r²SCAN+rVV10 relaxation, perturbation theory with a field and Allen–Feldman sums in our DFT code (98 atoms): 704 s on 16 vCPUs (AMD EPYC)."]}